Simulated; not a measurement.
{"formula": "PdBrF", "space_group": "R-3m", "property": "band gap", "method": {"name": "HSE06, without phonons or spin–orbit coupling, but for the values that name the coupling", "program": "dft", "known_error": ""}, "notes": ["Coordinates of k are in the reciprocal axes of the conventional cell.", "The remaining notes are on the crystal's structure and ground state.", "Another structure of this formula may hold other molecules, as an isomer does, and then isn't a form of the same compound."], "caution": "The crystal's structure or ground state is in some doubt; see the notes after the results.", "values": {"band_gap_eV": 2.19, "gap_type": "indirect", "valence_top_at": "zone-boundary point k = (0, 1, 0.5)", "conduction_bottom_at": "Γ", "least_direct_gap_eV": 2.24, "least_direct_gap_at": "Γ", "band_gap_with_spin_orbit_eV": 2.11}, "structure": {"cell": {"a": 12.116, "c": 9.039}, "sites": [["Pd", "18h", 0.0906, 0.9094, 0.8599], ["Br", "18h", 0.0928, 0.9072, 0.2949], ["F", "18f", 0.2441, 0, 0]], "relaxed_in": "r²SCAN+rVV10", "starting_structure": "a calculated one, made by putting other elements into a structure from the Materials Project or the Crystallography Open Database and relaxing it with the learned potential PET-OMat"}, "ground_state": {"method": "r²SCAN+rVV10", "program": "dft", "energy_above_hull_meV_per_atom": 64, "band_gap_eV": 0.89, "magnetic_order": "none"}, "notes_on_the_results": {"notes": ["The gap with spin–orbit coupling is HSE06's, less the 0.08 eV that the coupling takes from the gap in r²SCAN on this structure.", "The remaining notes are on the crystal's structure and ground state.", "Started from a learned potential's guess instead, DFT relaxes the crystal into another form, with space group R-3m and 23.42 Å³ per atom, which is 16 meV per atom lower.", "Another structure of this formula, one from our own calculations in space group P3m1, lies 33 meV per atom below the crystal."]}, "run_times": {"this_property": ["HSE06 single point with band energies (18 atoms, 54 k-points, bands at 3 k-points): 98 s on 16 vCPUs (Intel Xeon).", "r²SCAN single point, 2 runs (18 atoms): 12 s (3×3×3 k-mesh) and 22 s (100 k-points) on 4 vCPUs (Intel Xeon).", "r²SCAN single point with band energies (18 atoms, 4×4×4 k-mesh, bands at 63 k-points): 26 s on 16 vCPUs (Intel Xeon).", "r²SCAN single point with band energies (18 atoms, 4×4×4 k-mesh, bands at 22 k-points): 30 s on 4 vCPUs (Intel Xeon).", "r²SCAN+SOC single point with band energies (18 atoms, 54 k-points, with a search for the band edges over many further k-points): 39 s on 16 vCPUs (Intel Xeon).", "Together these used 48 vCPU-minutes.", "Of these, the runs added for a study of the band edges with spin–orbit coupling (methods run: r²SCAN, r²SCAN+SOC) used 22 vCPU-minutes.", "A calculation may also rest on runs that weren't added for it."]}}